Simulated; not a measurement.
{"material": "amorphous SiO₂/largely crystalline HfO₂ with an oxide layer of 75% Ge and 25% Th", "family": "dipole layers between amorphous silica and largely crystalline hafnia", "design": {"dopant": "Ge", "codopant": "Th", "share": 25}, "added_cations_1e14_per_cm2": {"Ge": 5.44, "Th": 1.81}, "method": "Learned potentials made this structure. NEP89 quenched the two films, and PET-MAD relaxed them, and then, with every mass set to 25 u, melted the middle of the stack at 5000 K, held it at 3200 K for 4.5 ps, cooled it to 1400 K in 9 ps and then to 100 K, and relaxed it. r²SCAN at 500 eV (PAW, Γ point, dipole correction) then relaxed it for up to 12 steps, towards 0.12 eV/Å. Atoms tagged 0 stayed where the potentials put them, and those tagged 2 moved as one body. The undoped stacks' and crystalline oxides' values were calculated beforehand in the DFT code, with the same PAW files. A threshold shift is the vacuum step of a blank, which is the same stack with a layer of HfO₂, less this stack's.", "check_against_measurements": "This method missed its check: for six elements, differences between mean shifts were 0.32 V off, where 0.25 was allowed and predicting no change gives 0.44. That supports a large change's direction, and not its size. The other quantities are unchecked. No measured shift was compared for Ge. No measured shift was compared for Th.", "limits": "There is no silicon channel, gate metal or fixed charge, and the layer was put at the interface by hand. The potentials have no explicit long-range electrostatics. PET-MAD's energies favour large dipoles more than r²SCAN's do, so it probably exaggerates differences between layers. The slab's free faces can set its gap. The melt's height is fixed by an assumed volume for each oxide, which the added thickness mostly repeats.", "note": "This is one small glass. Its step scatters from glass to glass by 0.6 to 1.2 V, depending on the layer, so only the mean of many is a prediction. A state's shares are as the DFT code divides it among the atoms, and another division would give other shares.", "zero_of_the_shifts": "The blank only adds HfO₂ to HfO₂, which should shift nothing, yet its vacuum step lies 0.26 ± 0.05 V from that of the stack with no layer, for an unknown cause. So the zero of these shifts is unsure by about that much, and those from the blank were mostly more negative than the measured ones. This layer's mean shift is negative from the blank and positive from the stack with no layer, so the calculation doesn't show which way it moves a threshold.", "threshold_shift_of_all_cells_V": {"mean": -0.106, "standard_error": 0.07, "cells": 124, "mean_from_the_stack_with_no_layer": 0.166}, "r2SCAN": {"vacuum_step_hafnia_less_silica_eV": -1.087, "slab_gap_eV": 3.471, "highest_filled_state_shares": {"Si": 0.0, "O": 0.95, "Hf": 0.04, "Ge": 0.0, "Th": 0.0}, "lowest_empty_state_shares": {"Si": 0.0, "O": 0.53, "Hf": 0.19, "Ge": 0.26, "Th": 0.02}, "threshold_shift_V": -0.457, "largest_force_left_eV_per_angstrom": 0.233, "dopants": {"Ge": {"effective_coordination_number": 4.16, "oxygen_bond_angstrom": 1.784, "share_of_its_oxygens_on_Si": 0.1, "share_of_its_oxygens_on_Hf": 0.67}, "Th": {"effective_coordination_number": 4.49, "oxygen_bond_angstrom": 2.27, "share_of_its_oxygens_on_Si": 0.22, "share_of_its_oxygens_on_Hf": 0.67}}, "Si_O_Si_bridges": 45, "oxygens_on_one_Si": 6, "O_O_bonds": 0}, "structure_from_the_learned_potentials": {"cell_angstrom": [10.5, 10.5, 29.0], "elements": "Si O Si Si Si O O O O Si O O Si O O O O O Si O O Si O O Si Si O Si O Si O O O O Si O O Si O Si O O O Si Si O Si Si Si O Si O O O Si O O O O O O O O Si O O O O O Si O O Hf O Hf O O O O O O Hf O O O Hf Hf O Hf O O Hf Hf Hf O O Hf O Hf O O Hf Hf Hf O Hf O O O Hf O O Hf Hf Hf O O O O O O Hf O O Hf O O O O O O O O O O Hf O O Hf Hf O O O O O O O Ge Ge O O Ge O O Th O O O O Th O O O Ge O O Ge Ge", "tags": "000010011100010000011100110110011101101110000110110000111001101111001000221212122212212122222111211121122122221122122121122111222221111112111111111111111111111111111111", "positions_angstrom": [[8.664, 9.329, 6.16], [10.185, 8.838, 6.099], [7.684, 6.596, 6.013], [7.259, 2.282, 8.439], [7.791, 8.779, 11.517], [2.057, 10.131, 6.081], [5.978, 1.662, 7.645], [2.699, 5.206, 11.045], [4.304, 6.785, 12.262], [2.816, 2.379, 9.035], [9.453, 3.037, 5.166], [3.985, 9.291, 7.556], [4.941, 5.082, 6.186], [10.194, 0.196, 9.482], [10.035, 4.465, 7.415], [1.264, 8.725, 8.145], [8.048, 9.364, 7.68], [1.68, 3.224, 8.212], [7.469, 8.053, 8.479], [7.793, 1.564, 16.596], [3.679, 7.334, 9.653], [2.111, 9.854, 12.153], [6.226, 5.941, 5.67], [8.746, 0.332, 5.549], [5.322, 4.339, 9.051], [3.969, 6.226, 10.813], [8.416, 2.32, 7.323], [9.107, 0.873, 10.518], [4.26, 3.145, 9.156], [5.539, 1.998, 6.099], [4.389, 0.881, 5.829], [0.535, 6.407, 12.112], [10.473, 8.205, 10.322], [7.862, 1.489, 9.696], [3.386, 0.126, 6.87], [2.507, 2.167, 10.585], [0.41, 5.039, 9.812], [2.026, 5.938, 6.033], [8.464, 10.236, 11.453], [4.968, 9.794, 11.628], [6.817, 3.75, 8.962], [6.88, 1.986, 5.176], [7.811, 8.13, 5.412], [4.512, 8.522, 8.857], [0.859, 4.606, 8.329], [9.75, 1.916, 11.58], [9.928, 3.109, 12.679], [1.22, 8.806, 6.523], [1.084, 5.157, 11.267], [5.189, 5.234, 10.393], [9.922, 4.499, 5.786], [8.8, 5.603, 5.391], [1.813, 5.718, 7.634], [5.887, 7.891, 8.338], [10.414, 7.867, 11.901], [3.488, 10.421, 18.975], [6.296, 8.94, 12.111], [4.932, 5.23, 7.79], [3.539, 5.602, 5.568], [1.916, 9.873, 10.527], [1.116, 5.066, 16.327], [0.9, 5.006, 5.27], [4.864, 9.611, 10.015], [0.723, 9.412, 9.534], [7.777, 8.088, 10.051], [8.871, 7.933, 12.425], [4.967, 3.49, 5.875], [1.839, 7.519, 5.78], [2.042, 0.786, 12.908], [8.409, 1.913, 5.752], [7.998, 6.759, 7.627], [3.024, 1.074, 8.114], [6.233, 5.201, 22.308], [7.345, 3.451, 22.018], [5.201, 10.5, 19.77], [10.066, 10.449, 21.82], [10.199, 0.853, 15.757], [7.676, 1.702, 23.832], [8.578, 4.008, 12.666], [4.867, 1.698, 23.784], [10.065, 3.444, 21.816], [3.569, 10.448, 23.407], [2.782, 2.819, 14.296], [2.097, 10.448, 22.015], [7.346, 10.453, 22.018], [9.425, 2.718, 16.178], [0.981, 1.698, 22.297], [6.357, 6.366, 16.27], [0.983, 8.698, 22.3], [2.425, 8.699, 23.83], [2.424, 1.701, 23.823], [8.821, 3.448, 23.405], [0.983, 5.197, 22.298], [8.136, 5.849, 16.952], [0.696, 1.752, 20.112], [8.689, 1.673, 19.513], [6.234, 8.702, 22.306], [5.822, 8.657, 20.216], [2.218, 8.959, 18.731], [8.508, 4.947, 20.358], [4.817, 10.451, 21.824], [1.384, 5.918, 18.206], [8.757, 6.892, 19.962], [8.82, 10.451, 23.407], [7.678, 5.2, 23.834], [1.526, 1.218, 14.894], [10.119, 1.699, 23.776], [4.867, 5.2, 23.782], [2.095, 6.948, 22.016], [6.231, 1.702, 22.307], [6.605, 5.944, 13.56], [6.424, 0.301, 18.183], [3.57, 6.948, 23.408], [3.567, 3.448, 23.407], [9.846, 10.406, 19.686], [10.064, 6.947, 21.816], [4.867, 8.698, 23.78], [0.884, 8.901, 20.15], [2.424, 5.198, 23.828], [9.139, 7.129, 15.834], [4.806, 8.19, 17.66], [8.823, 6.949, 23.408], [7.677, 8.705, 23.833], [3.016, 2.577, 19.31], [7.018, 2.353, 18.464], [2.97, 7.107, 19.224], [4.816, 6.949, 21.823], [10.119, 5.197, 23.773], [4.816, 3.449, 21.824], [2.096, 3.45, 22.011], [10.119, 8.694, 23.776], [5.044, 5.034, 19.78], [1.321, 7.829, 17.324], [5.997, 1.807, 20.165], [5.355, 3.17, 17.76], [5.07, 7.002, 19.337], [0.872, 4.928, 19.91], [7.345, 6.952, 22.023], [9.778, 3.553, 19.732], [2.77, 4.158, 15.848], [9.783, 6.351, 18.319], [8.672, 8.885, 20.127], [6.891, 9.264, 15.827], [9.064, 9.713, 17.653], [1.817, 9.851, 15.322], [2.265, 2.164, 16.654], [10.314, 2.713, 14.226], [7.592, 10.318, 16.994], [1.607, 1.856, 18.412], [7.124, 6.702, 18.724], [3.87, 5.308, 14.672], [5.693, 7.969, 16.179], [0.176, 2.905, 17.868], [5.054, 0.859, 11.985], [3.859, 2.632, 12.32], [5.823, 3.333, 13.338], [8.095, 4.214, 15.356], [8.375, 3.844, 17.865], [4.792, 7.948, 14.693], [10.447, 8.867, 15.882], [3.19, 4.829, 17.761], [0.863, 8.913, 12.743], [3.603, 9.265, 12.348], [4.171, 3.813, 18.87], [0.979, 0.142, 18.187], [0.775, 3.883, 12.184], [4.937, 6.418, 13.848], [7.211, 4.302, 13.756]]}, "structure_after_r2SCAN": {"cell_angstrom": [10.5, 10.5, 29.0], "elements": "Si O Si Si Si O O O O Si O O Si O O O O O Si O O Si O O Si Si O Si O Si O O O O Si O O Si O Si O O O Si Si O Si Si Si O Si O O O Si O O O O O O O O Si O O O O O Si O O Hf O Hf O O O O O O Hf O O O Hf Hf O Hf O O Hf Hf Hf O O Hf O Hf O O Hf Hf Hf O Hf O O O Hf O O Hf Hf Hf O O O O O O Hf O O Hf O O O O O O O O O O Hf O O Hf Hf O O O O O O O Ge Ge O O Ge O O Th O O O O Th O O O Ge O O Ge Ge", "tags": "000010011100010000011100110110011101101110000110110000111001101111001000221212122212212122222111211121122122221122122121122111222221111112111111111111111111111111111111", "positions_angstrom": [[8.664, 9.329, 6.16], [10.185, 8.838, 6.099], [7.684, 6.596, 6.013], [7.259, 2.282, 8.439], [7.752, 8.731, 11.521], [2.057, 10.131, 6.081], [5.978, 1.662, 7.645], [2.656, 5.139, 10.778], [4.098, 6.643, 12.192], [2.822, 2.374, 9.043], [9.453, 3.037, 5.166], [3.985, 9.291, 7.556], [4.941, 5.082, 6.186], [10.118, 0.096, 9.444], [10.035, 4.465, 7.415], [1.264, 8.725, 8.145], [8.048, 9.364, 7.68], [1.68, 3.224, 8.212], [7.469, 8.053, 8.479], [7.411, 1.353, 16.116], [3.646, 7.332, 9.582], [2.066, 9.777, 12.13], [6.226, 5.941, 5.67], [8.746, 0.332, 5.549], [5.331, 4.327, 9.038], [3.918, 6.179, 10.696], [8.416, 2.32, 7.323], [9.068, 0.804, 10.489], [4.264, 3.142, 9.134], [5.539, 1.998, 6.099], [4.389, 0.881, 5.829], [0.547, 6.319, 12.078], [10.456, 8.106, 10.273], [7.83, 1.457, 9.689], [3.386, 0.126, 6.87], [2.535, 2.12, 10.583], [0.307, 5.0, 9.789], [2.026, 5.938, 6.033], [8.429, 10.195, 11.468], [4.926, 9.733, 11.65], [6.832, 3.751, 8.953], [6.88, 1.986, 5.176], [7.811, 8.13, 5.412], [4.512, 8.522, 8.857], [0.859, 4.606, 8.329], [9.797, 1.843, 11.486], [9.988, 3.077, 12.522], [1.22, 8.806, 6.523], [1.091, 5.092, 11.187], [5.206, 5.262, 10.341], [9.922, 4.499, 5.786], [8.8, 5.603, 5.391], [1.813, 5.718, 7.634], [5.887, 7.891, 8.338], [10.392, 7.76, 11.84], [3.087, 10.217, 18.456], [6.259, 8.866, 12.117], [4.932, 5.23, 7.79], [3.539, 5.602, 5.568], [1.857, 9.817, 10.517], [1.518, 4.777, 16.174], [0.9, 5.006, 5.27], [4.851, 9.589, 10.029], [0.68, 9.355, 9.521], [7.777, 8.066, 10.048], [8.864, 7.88, 12.406], [4.967, 3.49, 5.875], [1.839, 7.519, 5.78], [1.922, 0.694, 12.87], [8.409, 1.913, 5.752], [7.998, 6.759, 7.627], [3.024, 1.074, 8.114], [5.718, 4.994, 21.817], [6.83, 3.244, 21.526], [4.76, 10.258, 19.272], [9.552, 10.241, 21.329], [9.942, 0.645, 15.318], [7.161, 1.494, 23.34], [8.718, 4.072, 12.365], [4.352, 1.491, 23.292], [9.55, 3.236, 21.324], [3.054, 10.241, 22.915], [3.008, 2.422, 14.435], [1.582, 10.24, 21.523], [6.832, 10.246, 21.527], [9.132, 2.478, 15.808], [0.467, 1.491, 21.806], [6.027, 6.14, 15.793], [0.468, 8.491, 21.808], [1.91, 8.492, 23.338], [1.909, 1.494, 23.332], [8.306, 3.241, 22.913], [0.468, 4.99, 21.807], [7.838, 5.666, 16.523], [0.204, 1.599, 19.695], [8.204, 1.495, 19.036], [5.719, 8.495, 21.815], [5.346, 8.419, 19.746], [1.75, 8.798, 18.24], [8.075, 4.785, 19.937], [4.302, 10.244, 21.332], [1.205, 5.698, 17.898], [8.358, 6.697, 19.459], [8.306, 10.243, 22.915], [7.163, 4.992, 23.342], [1.435, 1.07, 14.834], [9.604, 1.492, 23.285], [4.353, 4.992, 23.291], [1.581, 6.741, 21.524], [5.716, 1.494, 21.816], [6.535, 5.878, 13.163], [6.039, 0.101, 17.736], [3.055, 6.74, 22.916], [3.052, 3.241, 22.915], [9.368, 10.196, 19.208], [9.549, 6.74, 21.325], [4.352, 8.491, 23.288], [0.382, 8.678, 19.659], [1.909, 4.991, 23.337], [8.844, 6.976, 15.463], [4.401, 7.927, 17.33], [8.308, 6.741, 22.916], [7.162, 8.497, 23.342], [2.665, 2.296, 19.198], [6.599, 2.157, 17.957], [2.55, 7.046, 18.917], [4.301, 6.741, 21.332], [9.604, 4.989, 23.282], [4.301, 3.241, 21.333], [1.581, 3.243, 21.52], [9.604, 8.486, 23.284], [5.126, 4.784, 19.617], [0.881, 7.567, 16.924], [5.428, 1.693, 19.632], [4.805, 3.039, 17.395], [4.61, 6.687, 18.984], [0.476, 4.707, 19.542], [6.83, 6.745, 21.532], [9.328, 3.442, 19.248], [3.188, 3.765, 16.004], [9.442, 5.99, 17.908], [8.176, 8.702, 19.606], [6.466, 9.042, 15.424], [8.707, 9.529, 17.146], [1.676, 9.718, 15.308], [2.122, 1.947, 16.608], [10.27, 2.692, 14.076], [7.211, 10.116, 16.536], [1.266, 1.676, 18.181], [6.756, 6.528, 18.216], [4.02, 4.738, 14.372], [5.325, 7.748, 15.895], [-0.159, 2.745, 17.43], [5.0, 0.779, 12.039], [3.863, 2.597, 12.376], [5.993, 3.196, 12.877], [7.954, 4.077, 14.972], [7.938, 3.62, 17.435], [4.34, 7.61, 14.487], [10.18, 8.705, 15.383], [3.141, 4.749, 18.033], [0.815, 8.81, 12.71], [3.546, 9.178, 12.32], [3.985, 3.463, 19.07], [0.55, 0.004, 17.836], [0.888, 3.795, 12.102], [4.852, 6.128, 13.7], [7.246, 4.282, 13.321]]}, "run_times": ["melt and quench of 2 cells with the learned potential PET-MAD, 64 runs (168 atoms): 2,076 to 5,942 s each on 4 vCPUs (AMD EPYC, Intel Xeon).", "r²SCAN relaxation, 127 runs (168 atoms): 163 to 1,431 s each on 16 vCPUs (AMD EPYC, Intel Xeon).", "HSE06 single point, 4 runs (168 atoms): 518 to 877 s each on 16 vCPUs (AMD EPYC, Intel Xeon)."]}